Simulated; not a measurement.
{"formula": "Mg2TaMoO6", "space_group": "P2_1/m", "property": "altermagnetism and spin splitting", "method": {"name": "r²SCAN+U (U = 2.7 eV on Mo)", "program": "our DFT code", "known_error": "Its classing of a given order agreed with a second analysis for all 137 antiferromagnets in our tests, so it is as sure as the calculated order and structure."}, "notes": ["The values leave out spin–orbit coupling.", "The remaining notes are on the crystal's structure and ground state.", "In r²SCAN+U, our DFT code puts Mo₂O₃, of which our lists have no measured sample, 0.2 eV per Mo below a mixture of Mo and MoO₂, with the metal at its fitted energy. VASP, whose U acts on other orbitals, puts it 0.1 eV above. So the energy of a reaction in which trivalent Mo changes its valence is unsure by a few tenths of an eV per Mo, which can bear on the energy above the hull.", "The gap in r²SCAN+U may be too narrow, but a U on Mo or W can also open a gap in a crystal that is really a metal.", "r²SCAN+U can choose the wrong magnetic order, or give one to a crystal that really has none."], "values": {"is_altermagnet": false, "largest_spin_moment_within_a_sphere_μB": 1.7, "best_other_order_less_best_altermagnet_meV_per_magnetic_atom": -3.1}, "structure": {"cell": {"a": 5.289, "b": 7.646, "c": 5.395, "beta": 91.21}, "sites": [["Mg", "2e", 0.0102, 0.25, 0.4658], ["Mg", "2e", 0.497, 0.25, 0.9533], ["Ta", "2a", 0, 0, 0], ["Mo", "2d", 0.5, 0, 0.5], ["O", "2e", 0.1278, 0.25, 0.0746], ["O", "2e", 0.3666, 0.25, 0.5942], ["O", "4f", 0.1559, 0.5681, 0.3162], ["O", "4f", 0.3143, 0.5671, 0.8354]], "relaxed_in": "r²SCAN+U (U = 2.7 eV on Mo)", "starting_structure": "a calculated one from the Alexandria database"}, "ground_state": {"method": "r²SCAN+U", "program": "our DFT code", "energy_above_hull_meV_per_atom": 86, "magnetic_order": "antiferromagnetic"}, "notes_on_the_results": {"notes": ["In the calculated order, spins are opposed in all of the Mo–Mo pairs at 3.82 Å and in all at 5.29 Å. The real crystal's pattern can be another.", "It isn't an altermagnet, since a translation takes one spin's atoms to the other's, which makes the two spins' bands the same at every k-point. Of the orders that were searched, the best altermagnet lies 3.1 meV per Mo higher. That compares the best order of each sort on the structure and k-points of the search's rougher runs, and so leaves out what each gains by relaxing."]}}